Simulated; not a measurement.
{"material": "amorphous SiO₂/largely crystalline HfO₂ with an oxide layer of 75% In and 25% Ta", "family": "dipole layers between amorphous silica and largely crystalline hafnia", "design": {"dopant": "Ta", "codopant": "In", "share": 75}, "added_cations_1e14_per_cm2": {"In": 5.44, "Ta": 1.81}, "method": "Learned potentials made this structure. NEP89 quenched the two films, and PET-MAD relaxed them, and then, with every mass set to 25 u, melted the middle of the stack at 5000 K, held it at 3200 K for 4.5 ps, cooled it to 1400 K in 9 ps and then to 100 K, and relaxed it. r²SCAN at 500 eV (PAW, Γ point, dipole correction) then relaxed it for up to 12 steps, towards 0.12 eV/Å. Atoms tagged 0 stayed where the potentials put them, and those tagged 2 moved as one body. The undoped stacks' and crystalline oxides' values were calculated beforehand in the DFT code, with the same PAW files. A threshold shift is the vacuum step of a blank, which is the same stack with a layer of HfO₂, less this stack's.", "check_against_measurements": "This method missed its check: for six elements, differences between mean shifts were 0.32 V off, where 0.25 was allowed and predicting no change gives 0.44. That supports a large change's direction, and not its size. The other quantities are unchecked. No measured shift was compared for In.", "limits": "There is no silicon channel, gate metal or fixed charge, and the layer was put at the interface by hand. The potentials have no explicit long-range electrostatics. PET-MAD's energies favour large dipoles more than r²SCAN's do, so it probably exaggerates differences between layers. The slab's free faces can set its gap. The melt's height is fixed by an assumed volume for each oxide, which the added thickness mostly repeats.", "note": "This is one small glass. Its step scatters from glass to glass by 0.6 to 1.2 V, depending on the layer, so only the mean of many is a prediction. A state's shares are as the DFT code divides it among the atoms, and another division would give other shares.", "zero_of_the_shifts": "The blank only adds HfO₂ to HfO₂, which should shift nothing, yet its vacuum step lies 0.26 ± 0.05 V from that of the stack with no layer, for an unknown cause. So the zero of these shifts is unsure by about that much, and those from the blank were mostly more negative than the measured ones. This layer's mean shift is negative from the blank and positive from the stack with no layer, so the calculation doesn't show which way it moves a threshold.", "threshold_shift_of_all_cells_V": {"mean": -0.159, "standard_error": 0.066, "cells": 127, "mean_from_the_stack_with_no_layer": 0.106}, "r2SCAN": {"vacuum_step_hafnia_less_silica_eV": -1.51, "slab_gap_eV": 3.181, "highest_filled_state_shares": {"O": 0.93, "Si": 0.0, "Hf": 0.04, "Ta": 0.01, "In": 0.02}, "lowest_empty_state_shares": {"O": 0.54, "Si": 0.02, "Hf": 0.06, "Ta": 0.01, "In": 0.38}, "threshold_shift_V": -0.395, "largest_force_left_eV_per_angstrom": 0.085, "dopants": {"In": {"effective_coordination_number": 5.05, "oxygen_bond_angstrom": 2.154, "share_of_its_oxygens_on_Si": 0.24, "share_of_its_oxygens_on_Hf": 0.81}, "Ta": {"effective_coordination_number": 5.26, "oxygen_bond_angstrom": 1.94, "share_of_its_oxygens_on_Si": 0.18, "share_of_its_oxygens_on_Hf": 0.73}}, "Si_O_Si_bridges": 43, "oxygens_on_one_Si": 10, "O_O_bonds": 0}, "structure_from_the_learned_potentials": {"cell_angstrom": [10.5, 10.5, 29.0], "elements": "O O O O O Si O Si O O O O Si O Si O Si O Si O O O O Si O Si Si Si O Si O O O Si O Si Si O Si Si O O Si O O Si O Si O O O O O O O Si Si O O O O Si O O O O O O Si O O Si O Hf O O O O Hf Hf O O Hf O O Hf O O Hf O Hf O O O O O Hf O Hf O O O O O O O Hf O O O Hf Hf Hf O O Hf O Hf Hf O O O Hf Hf Hf O O O O O O Hf Hf Hf O O Hf O O O O O O Hf O Ta O In In O In O O O O O O In O Ta O O O In In O", "tags": "0001011101010110011000000001011011100000001011011100110001011111101111011222212112112211212122221211222212212112211212122211112221121112111112121111111111111111111111", "positions_angstrom": [[1.98, 3.914, 7.826], [7.871, 2.614, 7.944], [5.545, 5.747, 6.448], [5.564, 8.21, 10.419], [4.013, 0.08, 5.868], [1.047, 1.537, 11.836], [3.132, 3.792, 10.521], [1.761, 4.359, 11.207], [9.98, 6.447, 5.066], [8.585, 9.909, 11.889], [4.756, 4.007, 8.215], [6.339, 0.72, 11.547], [0.583, 4.335, 8.555], [7.282, 9.804, 9.48], [2.879, 9.985, 12.105], [0.914, 9.46, 8.805], [7.845, 2.907, 6.329], [0.906, 3.131, 11.822], [1.982, 0.031, 9.403], [8.814, 4.104, 5.808], [8.344, 1.584, 5.493], [6.611, 7.559, 8.125], [1.002, 4.284, 5.412], [5.262, 9.753, 6.484], [1.362, 9.98, 6.292], [8.335, 0.04, 6.016], [10.143, 5.045, 5.906], [9.091, 0.133, 13.279], [5.351, 8.254, 5.86], [7.104, 4.274, 11.263], [9.503, 9.598, 14.506], [2.798, 0.661, 8.119], [5.046, 6.451, 15.361], [7.686, 0.188, 10.773], [5.344, 1.505, 14.006], [9.176, 7.733, 5.704], [5.084, 4.227, 6.646], [10.095, 8.07, 7.001], [2.203, 3.553, 6.238], [0.196, 9.522, 7.357], [6.27, 3.27, 6.078], [4.989, 9.603, 8.071], [5.689, 0.28, 12.971], [9.394, 0.018, 7.271], [8.58, 1.401, 10.198], [4.516, 4.294, 9.812], [2.123, 1.965, 5.933], [5.522, 6.755, 11.11], [10.43, 0.929, 12.815], [7.333, 3.74, 12.766], [6.756, 10.362, 6.355], [8.835, 9.25, 5.087], [1.86, 8.942, 12.728], [4.364, 9.867, 12.705], [10.26, 2.956, 8.728], [2.582, 0.539, 6.52], [6.294, 7.138, 6.578], [2.979, 9.84, 10.474], [7.734, 7.048, 5.897], [5.1, 7.058, 12.651], [8.326, 3.958, 10.238], [1.206, 5.685, 13.932], [6.914, 5.908, 11.238], [1.926, 5.33, 12.509], [1.076, 1.06, 10.281], [10.331, 5.324, 7.509], [5.749, 3.619, 10.622], [0.91, 5.03, 9.987], [8.753, 2.714, 9.287], [10.4, 6.693, 13.653], [3.7, 4.014, 5.83], [6.083, 8.817, 9.021], [5.22, 2.219, 20.284], [1.836, 7.375, 22.406], [5.334, 0.692, 23.934], [0.086, 1.005, 22.108], [5.332, 3.499, 23.872], [7.046, 5.226, 18.132], [8.837, 2.125, 22.401], [7.186, 2.834, 14.546], [8.903, 4.883, 19.929], [1.834, 0.692, 23.929], [3.752, 6.33, 19.431], [3.928, 0.427, 17.216], [5.337, 8.752, 23.88], [5.337, 7.376, 22.411], [7.549, 7.868, 18.089], [1.671, 10.105, 19.384], [3.587, 10.041, 23.506], [8.872, 2.671, 15.806], [0.087, 10.043, 23.504], [4.005, 2.778, 18.117], [3.585, 1.006, 22.114], [8.836, 5.94, 23.931], [5.331, 5.938, 23.934], [7.09, 8.784, 21.929], [0.125, 3.236, 16.355], [0.085, 6.258, 22.112], [7.075, 3.93, 19.771], [8.688, 7.583, 20.305], [1.834, 5.939, 23.927], [3.585, 6.259, 22.111], [1.832, 3.499, 23.867], [7.085, 6.26, 22.119], [0.125, 2.094, 18.157], [3.579, 3.529, 21.917], [0.083, 4.788, 23.496], [3.994, 5.777, 17.484], [0.085, 8.779, 21.926], [2.166, 6.617, 14.862], [3.366, 7.489, 16.299], [3.582, 4.789, 23.498], [5.334, 2.125, 22.405], [9.484, 7.039, 16.493], [1.874, 2.403, 20.273], [7.087, 10.042, 23.51], [8.621, 10.103, 19.936], [1.834, 2.124, 22.398], [10.365, 9.019, 19.74], [1.839, 8.75, 23.875], [8.834, 3.501, 23.87], [0.08, 3.53, 21.913], [3.401, 9.23, 19.885], [5.447, 1.137, 18.39], [0.038, 3.554, 19.679], [9.961, 9.999, 17.667], [7.084, 3.533, 21.919], [7.086, 1.01, 22.12], [8.837, 8.751, 23.883], [2.346, 4.828, 19.595], [7.049, 10.471, 17.627], [7.084, 4.79, 23.503], [7.024, 8.852, 19.728], [5.751, 5.024, 16.614], [8.905, 2.412, 20.223], [8.84, 0.693, 23.931], [9.032, 6.375, 18.447], [2.272, 7.55, 20.334], [2.466, 1.041, 12.464], [1.789, 1.903, 15.978], [3.608, 8.135, 18.235], [3.594, 8.783, 21.924], [1.824, 8.954, 16.168], [8.837, 7.378, 22.411], [4.421, 8.856, 15.29], [3.54, 3.337, 19.822], [5.267, 10.123, 19.707], [8.704, 1.128, 18.427], [8.447, 8.968, 16.471], [10.318, 4.599, 17.838], [3.872, 1.79, 15.628], [4.524, 5.888, 10.169], [7.327, 4.816, 15.26], [5.028, 4.756, 19.921], [7.015, 2.508, 18.376], [8.024, 1.2, 13.796], [5.457, 3.185, 15.841], [0.832, 8.545, 14.414], [6.56, 9.608, 13.674], [5.667, 7.989, 14.216], [0.17, 7.434, 18.747], [0.585, 4.462, 14.796], [7.357, 7.685, 15.014], [1.527, 0.218, 17.308], [8.785, 6.132, 14.832], [5.252, 7.56, 20.277]]}, "structure_after_r2SCAN": {"cell_angstrom": [10.5, 10.5, 29.0], "elements": "O O O O O Si O Si O O O O Si O Si O Si O Si O O O O Si O Si Si Si O Si O O O Si O Si Si O Si Si O O Si O O Si O Si O O O O O O O Si Si O O O O Si O O O O O O Si O O Si O Hf O O O O Hf Hf O O Hf O O Hf O O Hf O Hf O O O O O Hf O Hf O O O O O O O Hf O O O Hf Hf Hf O O Hf O Hf Hf O O O Hf Hf Hf O O O O O O Hf Hf Hf O O Hf O O O O O O Hf O Ta O In In O In O O O O O O In O Ta O O O In In O", "tags": "0001011101010110011000000001011011100000001011011100110001011111101111011222212112112211212122221211222212212112211212122211112221121112111112121111111111111111111111", "positions_angstrom": [[1.98, 3.914, 7.826], [7.871, 2.614, 7.944], [5.545, 5.747, 6.448], [5.597, 8.26, 10.39], [4.013, 0.08, 5.868], [1.18, 1.541, 11.796], [3.194, 3.74, 10.455], [1.85, 4.34, 11.134], [9.98, 6.447, 5.066], [8.686, 9.874, 11.73], [4.756, 4.007, 8.215], [6.388, 0.668, 11.383], [0.583, 4.335, 8.555], [7.362, 9.797, 9.356], [2.963, 9.942, 12.082], [0.914, 9.46, 8.805], [7.845, 2.907, 6.329], [1.025, 3.134, 11.819], [2.012, 0.003, 9.392], [8.814, 4.104, 5.808], [8.344, 1.584, 5.493], [6.611, 7.559, 8.125], [1.002, 4.284, 5.412], [5.262, 9.753, 6.484], [1.362, 9.98, 6.292], [8.335, 0.04, 6.016], [10.143, 5.045, 5.906], [9.182, 0.138, 13.096], [5.351, 8.254, 5.86], [7.163, 4.357, 11.205], [9.571, 9.626, 14.332], [2.798, 0.661, 8.119], [5.219, 6.441, 15.177], [7.76, 0.168, 10.655], [5.459, 1.546, 13.811], [9.176, 7.733, 5.704], [5.084, 4.227, 6.646], [10.095, 8.07, 7.001], [2.203, 3.553, 6.238], [0.196, 9.522, 7.357], [6.27, 3.27, 6.078], [4.989, 9.603, 8.071], [5.796, 0.279, 12.839], [9.394, 0.018, 7.271], [8.627, 1.427, 10.167], [4.562, 4.3, 9.79], [2.123, 1.965, 5.933], [5.528, 6.78, 11.013], [10.55, 0.906, 12.721], [7.463, 3.874, 12.705], [6.756, 10.362, 6.355], [8.835, 9.25, 5.087], [1.968, 8.927, 12.765], [4.48, 9.825, 12.628], [10.26, 2.956, 8.728], [2.582, 0.539, 6.52], [6.294, 7.138, 6.578], [2.998, 9.785, 10.451], [7.734, 7.048, 5.897], [5.05, 7.027, 12.534], [8.368, 4.015, 10.179], [1.306, 5.687, 13.726], [6.947, 5.982, 11.136], [2.128, 5.344, 12.371], [1.168, 1.092, 10.243], [10.331, 5.324, 7.509], [5.802, 3.671, 10.623], [0.943, 5.024, 9.973], [8.762, 2.738, 9.268], [10.53, 6.692, 13.369], [3.7, 4.014, 5.83], [6.115, 8.84, 8.987], [5.325, 2.057, 19.942], [2.046, 7.293, 22.069], [5.543, 0.61, 23.596], [0.295, 0.923, 21.77], [5.542, 3.417, 23.534], [7.243, 5.3, 17.921], [9.046, 2.043, 22.064], [7.332, 2.822, 14.412], [9.186, 4.889, 19.594], [2.043, 0.61, 23.591], [3.904, 6.233, 19.17], [4.066, 0.404, 16.91], [5.547, 8.67, 23.542], [5.546, 7.294, 22.073], [7.735, 7.9, 17.735], [1.878, 10.044, 19.111], [3.796, 9.958, 23.168], [9.014, 2.535, 15.655], [0.297, 9.96, 23.166], [4.168, 2.737, 17.754], [3.795, 0.924, 21.776], [9.046, 5.857, 23.594], [5.54, 5.856, 23.596], [7.299, 8.702, 21.591], [0.283, 3.201, 16.055], [0.295, 6.176, 21.774], [7.364, 3.948, 19.476], [8.892, 7.53, 19.958], [2.044, 5.856, 23.589], [3.795, 6.177, 21.774], [2.042, 3.417, 23.529], [7.294, 6.178, 21.781], [0.38, 2.107, 17.866], [3.788, 3.446, 21.579], [0.292, 4.706, 23.158], [4.1, 5.677, 17.228], [0.295, 8.697, 21.588], [2.241, 6.545, 14.731], [3.498, 7.435, 16.085], [3.791, 4.707, 23.16], [5.544, 2.042, 22.067], [9.685, 7.136, 16.1], [2.097, 2.298, 19.949], [7.296, 9.96, 23.172], [8.699, 10.086, 19.529], [2.044, 2.042, 22.06], [10.508, 9.049, 19.376], [2.048, 8.668, 23.538], [9.044, 3.418, 23.532], [0.29, 3.448, 21.575], [3.615, 9.176, 19.569], [5.65, 1.088, 17.993], [0.307, 3.564, 19.35], [10.153, 10.022, 17.382], [7.293, 3.451, 21.581], [7.295, 0.928, 21.782], [9.047, 8.669, 23.546], [2.484, 4.726, 19.322], [7.235, 10.66, 16.995], [7.293, 4.707, 23.165], [7.195, 8.723, 19.452], [5.917, 5.024, 16.427], [9.119, 2.407, 19.873], [9.05, 0.611, 23.593], [9.265, 6.379, 18.066], [2.474, 7.483, 20.019], [2.594, 1.02, 12.417], [1.926, 1.906, 15.661], [3.827, 8.045, 17.978], [3.804, 8.7, 21.586], [1.992, 8.917, 16.013], [9.046, 7.296, 22.074], [4.554, 8.833, 15.146], [3.75, 3.229, 19.486], [5.514, 10.017, 19.252], [8.883, 1.171, 18.032], [8.497, 9.046, 16.132], [10.523, 4.616, 17.486], [3.989, 1.851, 15.378], [4.535, 5.904, 10.085], [7.565, 4.766, 15.193], [5.214, 4.66, 19.605], [7.166, 2.543, 18.103], [8.113, 1.245, 13.509], [5.615, 3.2, 15.628], [0.837, 8.461, 14.389], [6.691, 9.645, 13.568], [5.752, 8.005, 14.008], [0.37, 7.464, 18.403], [0.614, 4.446, 14.502], [7.478, 7.635, 14.679], [1.728, 0.23, 17.049], [8.891, 6.119, 14.505], [5.459, 7.469, 19.969]]}, "run_times": ["melt and quench of 2 cells with the learned potential PET-MAD, 64 runs (166 atoms): 2,047 to 6,101 s each on 4 vCPUs (AMD EPYC, Intel Xeon).", "r²SCAN relaxation, 128 runs (166 atoms): 127 to 1,337 s each on 16 vCPUs (AMD EPYC, Intel Xeon).", "HSE06 single point, 4 runs (166 atoms): 655 to 1,292 s each on 16 vCPUs (AMD EPYC, Intel Xeon)."]}